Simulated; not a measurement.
{"formula": "TmFe2B2", "space_group": "I4/mmm", "property": "orbital make-up of the electronic states", "method": {"name": "r²SCAN, with Löwdin's projections of the states", "program": "our DFT code", "known_error": "In our tests on 61 crystals, our DFT code and VASP agreed within 0.05 eV on a centre and 1 point on a share nine times in ten, but another choice of orbitals often changes a share by 10 to 60% of itself, and typically moves a centre by 0.1 eV, or by 0.3 for an early metal's d and 0.7 for a metal's p."}, "notes": ["Our DFT code projects the states on free atoms' orbitals, made orthogonal by Löwdin's method, and our own script averages over energy, so counts and shares are approximate.", "A shell's centre is the mean energy of the middle 80% of its filled states, over all its element's atoms, and its marks are the means around their 10% and 90% points. Its count includes its share of the bonds, so a formally empty shell has one too.", "Energies are from the Fermi level, and states are counted down to −12 eV, or −17 for Tm 5d and B 2p. A shell may have gaps between its marks, so its centre is a mean and needn't be a level. Weight in a distant band can pull a mark far out, and the centre too.", "Densities of states are of both spins, and are converged to about 5%, except beside narrow peaks and in dips. Those at the Fermi level are averaged over about 0.1 eV, so beside a steep edge they take in its tail.", "The rest of the states lies in shells that aren't named, such as most elements' outer s, or in no orbital, as between the atoms. Most metals' empty p shells aren't projected on, so their neighbours' counts and shares take in part of that weight.", "The d shell of Tm is wide enough to take in part of the neighbours' states, so its weight in the filled states and at the Fermi level can be too high.", "The remaining notes are on the crystal's structure and ground state.", "Tm is calculated as trivalent, with its 4f electrons held in the core, so their moment and levels are left out. Its PAW file is pslibrary's, regenerated with an added f projector that was set by agreement with VASP.", "r²SCAN puts the magnetic metals Cr, Fe and Co too low in energy beside many of their compounds, so one that has been made can seem unstable, most of all where that element is among its competing phases.", "r²SCAN can give a metal moments that are too large, or that the real one lacks, and can choose the wrong order."], "structure": {"cell": {"a": 3.455, "c": 9.381}, "sites": [["Tm", "2a", 0, 0, 0], ["Fe", "4d", 0, 0.5, 0.25], ["B", "4e", 0, 0, 0.3898]], "relaxed_in": "r²SCAN", "starting_structure": "a calculated one from the Materials Project"}, "values": {"filled_shells": {"Tm 5d": {"electrons_per_atom": 2.2, "centre_eV": -3.58, "lower_mark_eV": -8.2, "upper_mark_eV": -0.8}, "Fe 3d": {"electrons_per_atom": 6.7, "centre_eV": -2.59, "lower_mark_eV": -4.7, "upper_mark_eV": -0.9}, "B 2p": {"electrons_per_atom": 2.6, "centre_eV": -3.26, "lower_mark_eV": -6.2, "upper_mark_eV": -1.0}}, "states_at_the_fermi_level_per_eV_per_atom": 0.3, "mean_states_per_eV_per_atom_in_ranges_from_the_fermi_level": {"−1.5 to 0 eV": 0.56, "−0.3 to 0 eV": 0.35, "0 to 0.3 eV": 0.27, "0 to 1.5 eV": 0.6}, "shares_at_the_fermi_level_percent": {"Fe 3d": 47, "B 2p": 27, "Tm 5d": 19, "the rest": 8}, "states_at_the_fermi_level_per_eV_per_atom_of_its_element": {"Tm 5d": 0.28, "Fe 3d": 0.36, "B 2p": 0.2}}, "ground_state": {"method": "r²SCAN", "program": "our DFT code", "energy_above_hull_meV_per_atom": 39, "magnetic_order_without_4f_moments": "ferromagnetic"}, "notes_on_the_results": {"notes": ["Within 1.5 eV of the Fermi level the density of states, per eV and atom and averaged over about 0.1 eV, is highest (1.15) at +1.10 eV. It stays above half of that from +0.78 to +1.43 eV. Within 1.5 eV of the Fermi level it is lowest (0.26) at +0.15 eV."]}, "run_times": {"this_property": ["Our DFT code, r²SCAN single point with density of states (5 atoms, 11×11×11 k-mesh, 20×20×20 k-mesh for the density of states, spin-polarised): 17 s on 16 vCPUs (AMD EPYC)."]}}